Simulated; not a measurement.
{"formula": "CsK2TiBr6", "space_group": "P1", "property": "magnetic ground state among collinear orders", "method": {"name": "r²SCAN+U+rVV10 (U = 1.4 eV on Ti)", "program": "dft", "known_error": "On oxides and halides with a U in our tests, it told rightly whether a magnet has a net moment or is an antiferromagnet in 158 of 184, missed measured ordered moments by 0.3 μB on average, and gave an order to 10 of 11 that really have none. Its competing phases and elements may have used any of our builds. Put on one zero, their energies agreed within 0.13 meV per atom in nine of ten, but about one magnetic run in fifty ended in another state."}, "notes": ["The moments are spins alone, and a site's is that within a sphere whose radius is about 0.4 of its atom's shortest bond.", "In our tests on five chlorides and bromides, the gap in r²SCAN with a U was up to 1.5 eV too narrow.", "A U can give moments to a compound with one d electron that really has none, as it does the metal SrVO₃, and VO₂, whose ions really pair.", "With a U, an order of the d orbitals can distort a crystal far more than it really does."], "caution": "Some of these results are doubtful; see the notes after them.", "values": {"magnetic_order": "ferromagnetic", "kind_of_order_is_decided_in_this_method": false, "net_moment_μB_per_formula_unit": 1.0, "magnetisation_T": 0.031, "site_moments_μB": {"Ti": 0.89}, "list_of_orders": [{"order": "parallel spins", "energy_meV_per_magnetic_atom": 0}, {"order": "spins opposed in all of the Ti–Ti pairs at 7.94 Å, none at 7.98 Å and all at 8.22 Å", "energy_meV_per_magnetic_atom": 0.0}, {"order": "spins opposed in none of the Ti–Ti pairs at 7.94 Å, all at 7.98 Å and all at 8.22 Å", "energy_meV_per_magnetic_atom": 0.0}, {"order": "spins opposed in none of the Ti–Ti pairs at 7.94 Å, none at 7.98 Å and all at 8.22 Å", "energy_meV_per_magnetic_atom": 0.1}]}, "structure": {"cell": {"a": 7.937, "b": 7.984, "c": 8.222, "alpha": 90.33, "beta": 118.71, "gamma": 119.48}, "sites": [["Cs", "1a", 0, 0, 0], ["K", "1a", 0.5638, 0.2825, 0.8435], ["K", "1a", 0.6051, 0.8063, 0.405], ["Ti", "1a", 0.9738, 0.487, 0.4565], ["Br", "1a", 0.0871, 0.4243, 0.2252], ["Br", "1a", 0.0981, 0.2819, 0.6732], ["Br", "1a", 0.3954, 0.8231, 0.6703], ["Br", "1a", 0.5642, 0.145, 0.2237], ["Br", "1a", 0.8067, 0.6638, 0.2247], ["Br", "1a", 0.8513, 0.5753, 0.6702]], "relaxed_in": "r²SCAN+U+rVV10 (U = 1.4 eV on Ti)", "starting_structure": "a calculated one from the Alexandria database"}, "ground_state": {"method": "r²SCAN+U+rVV10", "program": "dft", "energy_above_hull_meV_per_atom": 77}, "notes_on_the_results": {"notes": ["By their coarse meshes of k-points, the list's energies can be several meV off.", "The crystal's relaxation began in space group R3 with 10 atoms in the primitive cell, and didn't keep that symmetry.", "The magnetic order is undecided, since the lowest states are too close to rank with confidence. One of them has opposed spins and no net moment, and the values are for another. The spins lie 7.9 Å or more apart and hardly couple, so they would be paramagnetic at all but the lowest temperatures.", "This is the lowest state found from nine collinear starts. The list's distances and energies, per Ti, are from rougher runs with fewer k-points, on the structure relaxed from parallel spins. With the full k-points, and relaxed only where that promised a gain, the best other state lies within 0.1 meV per Ti of it. The gap depends on the order: in r²SCAN+U+rVV10 and on the same k-points, another state, with opposed spins and no net moment, has a gap that is 0.06 eV wider. The list leaves out further states, from +0.1 up.", "The electrons with a U may settle in several states, and this is the lowest that a search found in this cell. The orbitals with a U have less symmetry than the starting structure, and the atoms were free to follow."]}}